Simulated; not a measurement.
{"formula": "Bi3(TeO6)(BO3)", "space_group": "P6_3", "property": "the gap and the moments in a hybrid functional", "method": {"name": "a hybrid functional, starting from the crystal as relaxed in r²SCAN", "program": "dft", "settings": {"hybrid": "r2SCAN0"}, "run_in": "r²SCAN0", "as_run": ["The DFT code calculated the crystal as relaxed in r²SCAN, with no atom moved, in r²SCAN0, which has 25% exact exchange at every range, with the rest of exchange and correlation from r²SCAN."], "in_general": "Bands and any moments are made self-consistent in the hybrid from the ground state's magnetic order, with atoms held and without spin–orbit coupling. The less a crystal screens, the more exact exchange it needs. In our tests against 125 nonmagnetic solids' measured gaps, HSE06 was mostly nearer where PBE0 gave under 5 eV, which averaged 0.5 too wide. PBE0 was nearer above. Beyond 6.5 eV both fell short. The DFT code gives the levels and the moments, and our own scripts find the band edges among them.", "caveats": ["Spin–orbit coupling, which is left out, may narrow this gap. In our tests on 266 insulators with bismuth, pooled over methods from PBE and r²SCAN to hybrids and G₀W₀, it took 0.45 eV off the gap in the median, and up to 1.7."]}, "notes": ["The DFT code calculated the crystal as relaxed in r²SCAN, with no atom moved, in r²SCAN0, which has 25% exact exchange at every range, with the rest of exchange and correlation from r²SCAN."], "values": {"band_gap_by_r²SCAN0_in_eV": 5.04}, "structure": {"cell": {"a": 8.798, "c": 5.87}, "sites": [["Bi", "6c", 0.0491, 0.3466, 0], ["B", "2a", 0, 0, 0.1851], ["Te", "2b", "1/3", "2/3", 0.5275], ["O", "6c", 0.079, 0.1799, 0.6798], ["O", "6c", 0.1249, 0.5842, 0.7161], ["O", "6c", 0.2141, 0.7538, 0.3395]], "relaxed_in": "r²SCAN", "starting_structure": "a measured one from the Crystallography Open Database"}, "notes_on_the_results": {"notes": ["Band gap (r²SCAN0): 5.04 eV, indirect, from a point near k = (0, 0, 0.16) to Γ. At their nearest, the two edges' k-points lie 0.17 Å⁻¹ apart. The least direct gap is 5.15 eV, at a point near k = (0, 0, 0.1). Spin–orbit coupling, which is left out, may narrow this gap. In our tests on 266 insulators with bismuth, pooled over methods from PBE and r²SCAN to hybrids and G₀W₀, it took 0.45 eV off the gap in the median, and up to 1.7. r²SCAN's own gap is 3.33 eV, and its least direct gap is 3.43 eV. Here k is in the reciprocal axes of the conventional cell."]}, "run_times": {"this_calculation": ["r²SCAN0 single point with band energies (28 atoms, 36 k-points, bands at 6 k-points): 1.7 min on 16 vCPUs (Intel Xeon)."]}}